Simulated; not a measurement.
{"formula": "Y3Zr3IrTe2", "space_group": "P-62m", "property": "orbital make-up of the electronic states", "method": {"name": "r²SCAN, with Löwdin's projections of the states", "program": "our DFT code", "known_error": "In our tests on 61 crystals, our DFT code and VASP agreed within 0.05 eV on a centre and 1 point on a share nine times in ten, but another choice of orbitals often changes a share by 10 to 60% of itself, and typically moves a centre by 0.1 eV, or by 0.3 for an early metal's d and 0.7 for a metal's p."}, "notes": ["Our DFT code projects the states on free atoms' orbitals, made orthogonal by Löwdin's method, and our own script averages over energy, so counts and shares are approximate.", "A shell's centre is the mean energy of the middle 80% of its filled states, over all its element's atoms, and its marks are the means around their 10% and 90% points. Its count includes its share of the bonds, so a formally empty shell has one too.", "Energies are from the Fermi level, and states are counted down to −12 eV, or −17 for Y 4d, Zr 4d, Te 5s and Te 5p. A shell may have gaps between its marks, so its centre is a mean and needn't be a level. Weight in a distant band can pull a mark far out, and the centre too.", "Densities of states are of both spins, and are converged to about 5%, except beside narrow peaks and in dips. Those at the Fermi level are averaged over about 0.1 eV, so beside a steep edge they take in its tail.", "The rest of the states lies in shells that aren't named, such as most elements' outer s, or in no orbital, as between the atoms. Most metals' empty p shells aren't projected on, so their neighbours' counts and shares take in part of that weight.", "The d shell of Y is wide enough to take in part of the neighbours' states, so its weight in the filled states and at the Fermi level can be too high.", "These states are calculated without spin–orbit coupling, which would split Ir 5d and Te 5p."], "values": {"filled_shells": {"Y 4d": {"electrons_per_atom": 2.3, "centre_eV": -1.94, "lower_mark_eV": -6.4, "upper_mark_eV": -0.2}, "Zr 4d": {"electrons_per_atom": 3.1, "centre_eV": -1.69, "lower_mark_eV": -4.4, "upper_mark_eV": -0.2}, "Ir 5d": {"electrons_per_atom": 7.8, "centre_eV": -3.28, "lower_mark_eV": -3.8, "upper_mark_eV": -2.2}, "Te 5s": {"electrons_per_atom": 1.6, "centre_eV": -12.66, "lower_mark_eV": -13.0, "upper_mark_eV": -11.6}, "Te 5p": {"electrons_per_atom": 4.4, "centre_eV": -4.5, "lower_mark_eV": -5.6, "upper_mark_eV": -2.7}}, "states_at_the_fermi_level_per_eV_per_atom": 0.79, "mean_states_per_eV_per_atom_in_ranges_from_the_fermi_level": {"−1.5 to 0 eV": 0.89, "−0.3 to 0 eV": 1.24, "0 to 0.3 eV": 0.68, "0 to 1.5 eV": 0.72}, "shares_at_the_fermi_level_percent": {"Zr 4d": 52, "Y 4d": 31, "Ir 5d": 5, "Te 5p": 2, "the rest": 10}, "states_at_the_fermi_level_per_eV_per_atom_of_its_element": {"Y 4d": 0.72, "Zr 4d": 1.23, "Ir 5d": 0.36, "Te 5s": 0.004, "Te 5p": 0.06}}, "structure": {"cell": {"a": 8.09, "c": 3.886}, "sites": [["Y", "3f", 0.3991, 0, 0], ["Zr", "3g", 0.7649, 0, 0.5], ["Ir", "1a", 0, 0, 0], ["Te", "2d", "1/3", "2/3", 0.5]], "relaxed_in": "r²SCAN", "starting_structure": "a calculated one from the Open Quantum Materials Database"}, "ground_state": {"method": "r²SCAN", "program": "our DFT code", "energy_above_hull_meV_per_atom": 70, "magnetic_order": "none"}, "notes_on_the_results": {"notes": ["Within 1.5 eV of the Fermi level the density of states, per eV and atom and averaged over about 0.1 eV, is highest (1.42) at −0.20 eV. It stays above half of that from −0.62 to +0.13 eV. Within 1.5 eV of the Fermi level it is lowest (0.46) at −0.70 eV."]}, "run_times": {"this_property": ["Our DFT code, r²SCAN single point with density of states (9 atoms, 225 k-points, 1,700-point k-mesh for the density of states): 24 s on 16 vCPUs (AMD EPYC)."]}}